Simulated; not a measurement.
{"step": "Ta((CH3)3CNH2)(NH)* → Ta(NH)* + (CH3)3CNH2*", "face": "ε-TaN(10-11)", "about": "Part of a network of reactions for the thermal atomic layer deposition of TaN on itself. The slab was cut from the crystal at rev-vdW-DF2's lattice (a = 5.210, c = 2.913 Å), and is 9.2 Å thick, with its lowest 58% of atoms held and N outermost. In rev-vdW-DF2 it had the lowest surface energy of 12 endings with the film's own formula, of 4 low-index faces that aren't polar, each in its smallest cell. In rev-vdW-DF2's tests of this slab with Cl, CO and an adatom, a finer k-mesh than the energies' moved an energy of adsorption by up to 0.02 eV (0.7%), a wider cell (where the site was the same) by 0.006 eV (0.3%), and more held layers by 0.03 eV (1.1%), where the percentages are of those energies' mean size. Vibrations are taken on a rigid slab, so by the reduced mass the stretch of a bond to one of its N, other than H's, can be a quarter or more too low. The film is taken to be this form of the crystal, though it may grow in another, or be amorphous.", "method": "Plane-wave PAW DFT in our DFT code. rev-vdW-DF2 made the structures and vibrations, from starts that learned potentials proposed, and r²SCAN+rVV10, optB88-vdW and RPBE are single points on those structures. optB88-vdW is close kin to rev-vdW-DF2, so their agreement shows little, and RPBE has no dispersion, so it binds large fragments too weakly. A star marks what is adsorbed. Each fragment is alone in its cell on a clean face, where a film that grows is crowded and rough. Energies are electronic, with no zero-point energy unless they say so. The slab is Ta48N48, with its lowest 56 atoms held, in a cell of 1.12 nm² by 27.5 Å, with a dipole correction. Its k-mesh is 2×2 shifted for structures and 3×3 shifted for energies, which are extrapolated from a Gaussian smearing of 0.2 eV. Each energy had a search for lower electronic states. rev-vdW-DF2's also tested for a magnet, and the other methods have spin only where it found one. Wavenumbers are with the slab held still, so by the reduced mass the stretch of a bond to one of its atoms is too low, by up to about half where that atom is much the lighter. Reactants and products are each at their lowest found, and apart, from runs that aren't among those timed here. Atoms count as bonded within 1.22 times the sum of their covalent radii plus 0.1 Å, and hollows of different stacking aren't told apart.", "search": "The learned potential PET-MAD began 18 scans and 40 guesses with the bonds half made, and refined the lowest, which it also tried at 24 other places. Another learned potential climbed from 32 copies of the lowest tops. A second search began from a low pose of Ta((CH3)3CNH2)(NH)* that DFT had relaxed, and DFT also tried pulling that apart. DFT tried 5 of the lowest paths, and a lower one may exist. Moves between sites and conformers are taken to be faster than the step. One calculator jumped between all these structures, which is the likely cause of any warning on its trajectory's energy.", "known_errors": ["Against 15 barriers of small molecules on Ru, Rh, Ir and NiAl, derived from measurements (three are those of functionals that match molecular beams, one of them RPBE), the mean absolute error was 0.41 eV (46% of the mean size) in rev-vdW-DF2, 0.50 (55%) in r²SCAN+rVV10, 0.35 (39%) in optB88-vdW and 0.16 (18%) in RPBE. On average rev-vdW-DF2 put the 7 from the gas 0.56 eV (77%) too low, the 5 splittings on the surface 0.29 eV (31%) too low and the 3 recombinations 0.28 eV (22%) too high. In rev-vdW-DF2, 29 differences between them of over 0.2 eV (0.87 on average) were 58% off, and 86% had the right sign. So rev-vdW-DF2 missed our pass mark (0.2 eV and 25%, with differences under 50% off and 85% right in sign). RPBE met it. Trends between faces are barely tested. No measured case had a halogen, a precursor or a large ligand, or was on Mo or a silicide.", "In all 26 whole reactions that were checked against tabulated enthalpies (of metal halides, carbonyls and RuO₄), all four methods put the way from the gaseous precursor to the film too far uphill, by a mean 1.6 to 1.9 eV a molecule (47% to 57% of the mean size). Their spread doesn't show this error, and how it's shared among the steps is unknown.", "A random 162 steps were searched again on PET-MAD alone, about three times as hard and from another seed. In rev-vdW-DF2 its top was over 0.1 eV lower (about 14% of a typical barrier) in 24, and that much higher in 11. Only 10 of the lower ones were converged saddles that lead to the products, and those were at most 0.5 eV lower.", "As a test of the program alone, VASP made r²SCAN+rVV10 single points on the same structures for 1099 steps of smaller fragments without spin. Its barriers differed from our DFT code's by a mean 0.004 eV (0.6% of their mean size), and by at most 0.03."], "outcome": "The top is a saddle that was converged on DFT's forces, with a negative curvature along its mode. DFT relaxations from its two sides gave the structures before and after it. Those could stop at 0.05 eV/Å, so either may be a shelf and no true minimum.", "top_above_the_reactants_eV": {"rev-vdW-DF2": 1.22, "r²SCAN+rVV10": 1.32, "optB88-vdW": 1.17, "RPBE": 0.96, "range": "0.36 eV, 31% of their mean size (0.15 eV without RPBE)"}, "reaction_energy_eV": {"rev-vdW-DF2": -0.22, "r²SCAN+rVV10": -0.17, "optB88-vdW": -0.26, "RPBE": -0.17, "range": "0.09 eV, 44% of their mean size (0.09 eV without RPBE)", "signs": "agree"}, "rates": {"about": "By transition-state theory, at kT/h over the highest in free energy of the top and the two sides, with no tunnelling, diffusion or count of equivalent paths. Where two fragments meet, a constant is per site, and is to be multiplied by both coverages. The adsorbate's atoms vibrate harmonically on a rigid slab, with imaginary modes and those under 50 cm⁻¹ raised to that, which understates the entropy of what is loosely bound.", "°C": [200, 300, 400], "forward": {"rev-vdW-DF2_zero_point_change_to_the_top_eV": -0.05, "rev-vdW-DF2_prefactor_over_the_top_at_300_°C_per_s": "2.5e+13", "log10_rate_constant_per_s": {"rev-vdW-DF2": [0.9, 3.2, 4.7], "r²SCAN+rVV10": [-0.2, 2.2, 3.9], "optB88-vdW": [1.4, 3.6, 5.1], "RPBE": [3.6, 5.4, 6.6], "range": [3.8, 3.2, 2.7], "range_without_RPBE": [1.6, 1.4, 1.2]}}, "backward": {"rev-vdW-DF2_zero_point_change_to_the_top_eV": -0.07, "rev-vdW-DF2_prefactor_over_the_top_at_300_°C_per_s": "3.0e+13", "log10_rate_constant_per_s": {"rev-vdW-DF2": [-1.2, 1.4, 3.3], "r²SCAN+rVV10": [-1.8, 0.9, 2.8], "optB88-vdW": [-1.1, 1.5, 3.3], "RPBE": [2.1, 4.2, 5.6], "range": [3.9, 3.3, 2.8], "range_without_RPBE": [0.7, 0.6, 0.5]}}}, "in_rev-vdW-DF2": {"apart": {"Ta((CH3)3CNH2)(NH)*": "Ta to 1 N and 4 Ta; N to 2 Ta", "Ta(NH)*": "Ta to 1 N and 4 Ta; N to 2 Ta", "(CH3)3CNH2*": "N to 1 Ta"}, "along_the_path": {"before": {"eV_against_the_top_on_the_structures_mesh": -1.2, "parting_Ta1–N15_Å": 2.26, "bonded": "Ta to 1 N and 4 Ta; N to 2 Ta"}, "top": {"eV_against_the_top_on_the_structures_mesh": 0.0, "parting_Ta1–N15_Å": 3.5, "bonded": "Ta to 1 N and 4 Ta; N to 2 Ta"}, "after": {"eV_against_the_top_on_the_structures_mesh": -1.22, "parting_Ta1–N15_Å": 4.35, "bonded": "Ta to 1 N and 4 Ta; N to 1 Ta; N to 2 Ta"}}, "at_the_top": {"bonds_to_the_slab_Å": {"Ta1–N(s)": [2.02], "Ta1–Ta(s)": [2.67, 2.83, 3.26, 3.3], "N18–Ta(s)": [2.16, 2.34]}, "own_bonds_Å": {"C2–C6": 1.54, "C6–C7": 1.53, "C6–C11": 1.53, "C6–N15": 1.49, "Ta1–N18": 2.03}, "bader_charge_e": -0.31, "bader_charges_e": {"Ta1": 0.86, "C2": 0.02, "C6": 0.35, "C7": 0.01, "C11": 0.01, "N15": -0.98, "N18": -1.48}, "work_function_eV": {"clean": 4.28, "with_it": 3.26}, "d_band_centre_of_the_bonded_atoms_when_clean_eV": 0.9, "largest_move_of_a_slab_atom_Å": 0.19, "wavenumbers_cm-1": "148i 18 33 42 62 73 94 121 179 217 259 269 276 299 329 337 413 423 446 456 513 663 729 731 876 893 908 929 931 971 1024 1082 1189 1223 1293 1343 1349 1374 1422 1425 1427 1443 1453 1457 1589 2902 2917 2928 2965 2980 2994 3000 3004 3010 3293 3319 3362", "structure_Å": "Ta1 0.00 0.00 1.20; C2 3.79 0.73 4.95; H3 3.08 -0.01 5.36; H4 3.88 1.55 5.68; H5 4.78 0.24 4.87; C6 3.32 1.24 3.58; C7 1.94 1.89 3.70; H8 1.60 2.26 2.72; H9 1.96 2.74 4.40; H10 1.20 1.16 4.09; C11 4.33 2.25 3.02; H12 4.44 3.11 3.71; H13 5.32 1.80 2.88; H14 4.00 2.64 2.04; N15 3.21 0.14 2.59; H16 4.13 -0.31 2.46; H17 2.63 -0.62 2.98; N18 -1.40 1.45 0.92; H19 -2.07 1.76 1.64; Ta(s) 0.84 0.32 -1.32; Ta(s) -2.61 0.31 -0.73; Ta(s) -0.48 2.81 -0.48; Ta(s) -0.55 -2.19 -0.51; N(s) 1.23 -1.23 0.17"}}, "run_times": ["a search for a fragment's poses with the learned potential PET-MAD (115 atoms): 1,128 s on 16 vCPUs (Intel Xeon).", "a search for a step's saddles with the learned potential PET-MAD, 2 runs (115 atoms): 2,273 to 3,044 s each on 16 vCPUs (AMD EPYC, Intel Xeon).", "rev-vdW-DF2 search for a saddle and its ends in our DFT code, with the learned potential PET-MAD choosing the steps, 4 runs (115 atoms): 3,615 to 9,179 s each on 16 vCPUs (AMD EPYC, Intel Xeon).", "rev-vdW-DF2 relaxation of a slab in our DFT code (96 atoms): 72 s on 16 vCPUs (AMD EPYC).", "rev-vdW-DF2 single point on a slab in our DFT code, with a search for lower electronic states, 2 runs (96 atoms): 88 to 674 s each on 16 vCPUs (AMD EPYC, Intel Xeon).", "r²SCAN+rVV10 single point on a slab in our DFT code, with a search for lower electronic states, 2 runs (96 to 115 atoms): 280 to 380 s each on 16 vCPUs (AMD EPYC).", "optB88-vdW single point on a slab in our DFT code, with a search for lower electronic states, 2 runs (96 to 115 atoms): 127 to 162 s each on 16 vCPUs (AMD EPYC, Intel Xeon).", "RPBE single point on a slab in our DFT code, with a search for lower electronic states, 2 runs (96 to 115 atoms): 103 to 110 s each on 16 vCPUs (AMD EPYC, Intel Xeon).", "searches for saddles and their ends with a learned potential, and not DFT (115 atoms): 34 s on one shared H100.", "a run of our DFT code that needed more memory (115 atoms): 713 s on 16 vCPUs (AMD EPYC).", "rev-vdW-DF2 single point on a slab in our DFT code, with a search for lower electronic states (115 atoms): 597 s on 32 vCPUs (AMD EPYC).", "rev-vdW-DF2 force constants of an adsorbate by finite differences in our DFT code, 4 runs (115 atoms): 737 to 3,163 s each on 16 vCPUs (AMD EPYC, Intel Xeon)."]}